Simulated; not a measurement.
{"formula": "Ca2NF", "space_group": "R-3m", "property": "band gap under pressure", "method": {"name": "r²SCAN, from cells of slightly less and more volume with the shape and atoms relaxed, at 0 K", "program": "dft", "known_error": "In our tests of r²SCAN on nine mostly stiff crystals without moments, the gap's dE/d ln V was on average 1.0 eV from the measured one and its dE/dP 7 meV per GPa, though a soft crystal's error per GPa can be many times that."}, "notes": ["The remaining notes are on the crystal's structure and ground state.", "The gap in r²SCAN is typically 20 to 30% too narrow, by our tests."], "values": {"gap_slope_with_pressure_meV_per_GPa": 56.9, "gap_slope_with_log_volume_eV": -4.18, "least_direct_gap_slope_with_log_volume_eV": -4.18, "hydrostatic_bulk_modulus_GPa": 73.4}, "structure": {"cell": {"a": 3.519, "c": 17.109}, "sites": [["Ca", "6c", 0, 0, 0.2603], ["N", "3a", 0, 0, 0], ["F", "3b", 0, 0, 0.5]], "relaxed_in": "r²SCAN", "starting_structure": "a calculated one from the Materials Project"}, "ground_state": {"method": "r²SCAN", "program": "dft", "energy_above_hull_meV_per_atom": 0, "band_gap_eV": 2.47, "magnetic_order": "none"}, "notes_on_the_results": {"notes": ["With 2% less and more volume (steps of 0.02 in ln V), and the shape and atoms relaxed, the pressure changes by +1.53 and −1.40 GPa, which is a bulk modulus of 73.4 GPa. Each 1% of volume changes a by 0.27% and c by 0.46%.", "The r²SCAN gap changes by +87 meV when squeezed and by −81 meV when stretched, so dE/d ln V is −4.18 eV and dE/dP is 56.9 meV per GPa.", "The gap stays direct, so the least direct gap has nearly the same slope."]}, "run_times": {"this_property": ["r²SCAN relaxation in a fixed cell, 5 runs (4 atoms, 784 k-points): from 6 s (1 step) to 9 s (3 steps) on 4 vCPUs (Intel Xeon), summing to 38 s.", "r²SCAN single point with band energies, 3 runs (4 atoms, 196 k-points): from 4 s (bands at 50 k-points) to 7 s (bands at 35 k-points) on 4 vCPUs (Intel Xeon), summing to 15 s.", "Together these used 3.5 vCPU-minutes."]}}